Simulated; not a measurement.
{"material": "amorphous SiO₂/largely crystalline HfO₂ with an oxide layer of 50% Dy and 50% Zr, at 10.9×10¹⁴ cations/cm²", "family": "thinner and thicker dipole layers between amorphous silica and largely crystalline hafnia", "design": {"dopant": "Dy", "codopant": "Zr", "share": 50, "cations": 12}, "added_cations_1e14_per_cm2": {"Dy": 5.44, "Zr": 5.44}, "method": "Learned potentials made this structure. NEP89 quenched the two films, and PET-MAD relaxed them, and then, with every mass set to 25 u, melted the middle of the stack at 5000 K, held it at 3200 K for 4.5 ps, cooled it to 1400 K in 9 ps and then to 100 K, and relaxed it. r²SCAN in our DFT code at 500 eV (PAW, Γ point, dipole correction) then relaxed it for up to 12 steps, towards 0.12 eV/Å. Atoms tagged 0 stayed where the potentials put them, and those tagged 2 moved as one body. The undoped stacks' and crystalline oxides' values were calculated beforehand in our DFT code, with the same PAW files. A threshold shift is the vacuum step of a blank, which is the same stack with a layer of HfO₂, less this stack's. The learned potential is poor for open 4f shells, so it melted Y in place of Dy, and only the DFT relaxation tells the two apart. There Dy is trivalent, with its 4f electrons held in the core, so their levels are left out of the gap. The blank's layer has as many cations as this one. What HSE06 adds to the blank is taken from a blank with eight. No cell was tested for whether bonds still join the silica to the hafnia.", "check_against_measurements": "At this dose the method failed its check. With La, Al and Y, mean shifts from the blank were 0.37 V off, where predicting no shift gives 0.29, though the three came out in the measured order. From the stack with no layer, which wasn't the check's zero, they were 0.20 V off. The measured values were interpolated or scaled from other doses, and the other elements and quantities are unchecked at this one. Measured with Dy alone, in other stacks: about −0.25 V from a 1 nm cap, of which an unknown share reached the interface (Van Elshocht et al., Journal of Vacuum Science and Technology B 27, 209, 2009). No measured shift was compared for Zr.", "limits": "There is no silicon channel, gate metal or fixed charge, and the layer was put at the interface by hand. The potentials have no explicit long-range electrostatics. PET-MAD's energies favour large dipoles more than r²SCAN's do, so it probably exaggerates differences between layers. The slab's free faces can set its gap. The melt's height is fixed by an assumed volume for each oxide, which the added thickness mostly repeats.", "note": "This is one small glass. Its step scatters from glass to glass by 0.6 to 1.2 V, depending on the layer, so only the mean of many is a prediction. A state's shares are as our DFT code divides it among the atoms, and another division would give other shares.", "caution": "Some of these results are doubtful; see the notes after them.", "zero_of_the_shifts": "The blank only adds HfO₂ to HfO₂, which should shift nothing, yet its vacuum step lies 0.41 ± 0.05 V from that of the stack with no layer, for an unknown cause. So the zero of these shifts is unsure by about that much, and those from the blank were mostly more negative than the measured ones. This layer's mean shift is negative from the blank and positive from the stack with no layer, so the calculation doesn't show which way it moves a threshold.", "threshold_shift_of_all_cells_V": {"mean": -0.297, "standard_error": 0.068, "cells": 128, "mean_from_the_stack_with_no_layer": 0.113}, "r2SCAN": {"vacuum_step_hafnia_less_silica_eV": -1.779, "slab_gap_eV": 4.195, "highest_filled_state_shares": {"O": 0.95, "Si": 0.0, "Hf": 0.04, "Zr": 0.0, "Dy": 0.0}, "lowest_empty_state_shares": {"O": 0.44, "Si": 0.0, "Hf": 0.49, "Zr": 0.06, "Dy": 0.01}, "threshold_shift_V": -0.015, "largest_force_left_eV_per_angstrom": 0.106, "dopants": {"Dy": {"effective_coordination_number": 5.45, "oxygen_bond_angstrom": 2.254, "share_of_its_oxygens_on_Si": 0.22, "share_of_its_oxygens_on_Hf": 0.67}, "Zr": {"effective_coordination_number": 5.12, "oxygen_bond_angstrom": 2.083, "share_of_its_oxygens_on_Si": 0.35, "share_of_its_oxygens_on_Hf": 0.54}}, "Si_O_Si_bridges": 41, "oxygens_on_one_Si": 14, "O_O_bonds": 0}, "structure_from_the_learned_potentials": {"cell_angstrom": [10.5, 10.5, 31.0], "elements": "O O O O O O O O O O Si O O Si O Si O Si Si Si O O Si O Si Si O O O O O O O O O Si Si Si Si O O O O Si Si Si Si O O O O O O Si O Si Si Si O Si Si O O O Si O O O O O O O O O Hf O O Hf O O O O Hf Hf O Hf Hf O O O O O O O Hf Hf Hf O O O Hf O O O O Hf O O O O O Hf Hf O O O O Hf O O O Hf Hf O O Hf Hf O O O Hf O Hf O O Hf Hf O Hf O Hf O O O Zr Dy O Dy O O O Dy Zr Zr O O Zr O O O Zr O Zr O O Dy O Dy O O O O O Dy O O O", "tags": "111111010110011001101100110001111110100000001100101011010100010101000000212212122222111121121111122112211112221212222211212122112222211111212211111111111111111111111111111111111", "positions_angstrom": [[0.969, 2.264, 14.796], [4.534, 6.318, 13.187], [9.735, 10.239, 11.052], [4.098, 2.308, 13.992], [0.65, 2.541, 11.638], [8.415, 0.447, 13.138], [4.453, 9.65, 6.95], [0.424, 0.013, 13.539], [8.537, 1.467, 6.502], [8.025, 6.28, 12.886], [4.124, 5.254, 12.059], [7.376, 3.233, 5.189], [0.946, 4.693, 7.191], [3.767, 2.954, 12.574], [5.778, 0.047, 10.74], [6.876, 3.673, 9.112], [5.668, 2.308, 6.714], [5.87, 9.252, 11.693], [1.704, 2.064, 10.5], [7.638, 4.477, 6.23], [7.499, 4.735, 10.143], [6.965, 2.119, 9.608], [7.037, 1.801, 5.974], [3.736, 7.984, 9.009], [8.244, 1.606, 14.256], [0.028, 10.332, 9.673], [4.227, 7.091, 6.603], [0.634, 2.072, 6.782], [2.06, 8.692, 7.084], [1.718, 6.999, 15.744], [5.044, 3.881, 12.027], [3.985, 5.845, 10.564], [9.656, 8.406, 12.843], [9.866, 4.891, 11.189], [2.596, 4.339, 16.482], [10.15, 5.696, 7.214], [0.352, 0.746, 14.967], [1.544, 3.213, 7.52], [5.978, 0.838, 9.361], [6.539, 0.26, 5.597], [0.088, 8.867, 8.916], [5.784, 6.479, 8.579], [7.687, 3.846, 7.728], [4.573, 2.698, 7.84], [8.428, 7.614, 12.112], [4.77, 7.016, 9.756], [0.469, 8.68, 7.334], [9.09, 5.178, 6.089], [8.664, 7.165, 10.579], [5.279, 3.87, 8.754], [1.47, 0.511, 10.027], [10.352, 9.984, 6.558], [3.14, 2.123, 11.318], [9.656, 10.017, 12.633], [9.738, 0.863, 8.689], [0.284, 6.361, 15.314], [5.798, 6.813, 6.972], [8.875, 5.623, 10.159], [4.536, 1.378, 8.796], [9.944, 0.983, 7.088], [3.575, 8.362, 7.42], [10.391, 5.093, 16.299], [6.461, 5.6, 6.143], [6.746, 1.471, 14.874], [6.073, 9.755, 6.813], [2.805, 4.386, 12.688], [9.519, 5.755, 8.708], [6.605, 8.215, 6.661], [3.15, 3.108, 7.179], [6.627, 10.364, 8.229], [1.504, 2.949, 9.108], [10.481, 7.232, 6.817], [4.65, 1.229, 23.994], [0.574, 10.023, 19.075], [1.148, 7.95, 25.384], [1.145, 9.204, 23.8], [6.191, 9.238, 17.155], [6.396, 5.366, 24.283], [4.125, 2.344, 20.953], [1.15, 6.479, 23.996], [6.396, 3.991, 25.754], [8.144, 9.206, 23.801], [9.897, 5.368, 24.283], [4.649, 2.699, 25.385], [5.532, 8.262, 19.628], [0.942, 3.506, 21.659], [6.443, 6.405, 19.886], [6.778, 2.821, 21.226], [8.147, 6.482, 23.993], [4.478, 2.768, 17.9], [4.285, 6.16, 17.446], [1.15, 3.953, 23.804], [8.095, 6.6, 20.931], [7.98, 9.543, 20.625], [0.448, 6.355, 19.991], [1.24, 10.232, 20.949], [4.482, 0.464, 21.216], [2.899, 1.551, 25.811], [2.897, 3.992, 25.762], [9.836, 0.029, 22.11], [8.168, 4.422, 21.548], [9.892, 1.552, 25.811], [2.899, 6.803, 25.811], [6.31, 5.274, 22.13], [3.1, 9.28, 17.52], [7.01, 9.864, 18.957], [1.229, 4.453, 19.92], [6.397, 9.243, 25.759], [8.148, 1.234, 23.985], [4.647, 6.481, 23.992], [2.891, 10.398, 22.23], [9.895, 0.116, 24.284], [4.675, 4.033, 21.747], [6.396, 6.8, 25.81], [9.897, 6.802, 25.809], [4.653, 9.205, 23.798], [4.644, 3.954, 23.802], [2.897, 0.117, 24.283], [7.964, 1.29, 19.329], [10.068, 5.252, 22.001], [1.146, 1.229, 24.0], [4.604, 8.047, 17.681], [4.649, 7.95, 25.383], [9.4, 2.786, 21.552], [2.898, 9.243, 25.752], [8.147, 2.7, 25.38], [8.141, 1.087, 21.42], [6.35, 0.335, 22.132], [8.147, 3.958, 23.798], [6.402, 1.549, 25.808], [8.146, 7.951, 25.384], [9.896, 3.994, 25.755], [6.4, 0.114, 24.283], [2.859, 4.735, 22.071], [1.962, 6.834, 18.849], [0.949, 3.327, 16.473], [6.254, 2.818, 19.06], [0.376, 5.604, 13.894], [1.147, 2.702, 25.388], [1.233, 1.724, 20.985], [2.898, 5.364, 24.288], [9.892, 9.244, 25.756], [8.661, 9.511, 17.76], [4.484, 0.685, 16.186], [3.397, 0.85, 17.982], [9.031, 8.27, 21.961], [7.372, 8.837, 12.059], [6.528, 6.208, 14.281], [7.893, 5.874, 15.964], [7.129, 8.399, 14.889], [7.671, 4.484, 19.501], [3.529, 5.931, 15.24], [10.354, 3.95, 12.78], [5.283, 2.678, 15.748], [1.75, 1.992, 17.782], [9.678, 6.348, 18.52], [8.03, 7.908, 16.585], [0.467, 8.11, 21.029], [9.762, 3.104, 17.632], [9.9, 7.666, 15.801], [8.582, 4.811, 17.538], [7.064, 6.831, 18.11], [5.496, 9.694, 15.03], [5.486, 0.739, 19.224], [5.12, 9.586, 13.092], [1.057, 8.47, 17.393], [6.96, 3.257, 17.259], [9.889, 0.905, 17.959], [9.282, 1.099, 15.46], [5.054, 4.771, 19.826], [4.596, 7.964, 15.549], [5.318, 4.545, 15.192], [5.403, 7.923, 10.907], [3.12, 4.77, 18.571], [0.815, 10.422, 16.26], [8.776, 3.035, 13.698], [3.098, 10.462, 19.806]]}, "structure_after_r2SCAN": {"cell_angstrom": [10.5, 10.5, 31.0], "elements": "O O O O O O O O O O Si O O Si O Si O Si Si Si O O Si O Si Si O O O O O O O O O Si Si Si Si O O O O Si Si Si Si O O O O O O Si O Si Si Si O Si Si O O O Si O O O O O O O O O Hf O O Hf O O O O Hf Hf O Hf Hf O O O O O O O Hf Hf Hf O O O Hf O O O O Hf O O O O O Hf Hf O O O O Hf O O O Hf Hf O O Hf Hf O O O Hf O Hf O O Hf Hf O Hf O Hf O O O Zr Dy O Dy O O O Dy Zr Zr O O Zr O O O Zr O Zr O O Dy O Dy O O O O O Dy O O O", "tags": "111111010110011001101100110001111110100000001100101011010100010101000000212212122222111121121111122112211112221212222211212122112222211111212211111111111111111111111111111111111", "positions_angstrom": [[0.912, 2.233, 14.74], [4.483, 6.273, 13.144], [9.696, 10.221, 11.029], [4.051, 2.264, 13.958], [0.617, 2.5, 11.612], [8.374, 0.382, 13.128], [4.453, 9.65, 6.95], [0.395, -0.022, 13.497], [8.537, 1.467, 6.502], [8.01, 6.225, 12.847], [4.071, 5.214, 12.015], [7.376, 3.233, 5.189], [0.946, 4.693, 7.191], [3.735, 2.916, 12.539], [5.793, 0.027, 10.732], [6.876, 3.673, 9.112], [5.668, 2.308, 6.714], [5.848, 9.224, 11.672], [1.684, 2.038, 10.476], [7.638, 4.477, 6.23], [7.483, 4.742, 10.145], [6.964, 2.12, 9.616], [7.037, 1.801, 5.974], [3.736, 7.984, 9.009], [8.202, 1.554, 14.228], [0.012, 10.322, 9.664], [4.227, 7.091, 6.603], [0.634, 2.072, 6.782], [2.06, 8.692, 7.084], [1.676, 6.942, 15.749], [5.004, 3.85, 11.994], [3.952, 5.814, 10.525], [9.634, 8.364, 12.818], [9.849, 4.878, 11.184], [2.551, 4.265, 16.404], [10.15, 5.696, 7.214], [0.323, 0.706, 14.92], [1.544, 3.213, 7.52], [5.978, 0.838, 9.361], [6.539, 0.26, 5.597], [0.088, 8.867, 8.916], [5.784, 6.479, 8.579], [7.687, 3.846, 7.728], [4.573, 2.698, 7.84], [8.403, 7.574, 12.095], [4.753, 6.995, 9.744], [0.469, 8.68, 7.334], [9.09, 5.178, 6.089], [8.646, 7.161, 10.558], [5.279, 3.87, 8.754], [1.458, 0.485, 10.017], [10.352, 9.984, 6.558], [3.116, 2.085, 11.287], [9.624, 9.974, 12.603], [9.738, 0.863, 8.689], [0.246, 6.316, 15.282], [5.798, 6.813, 6.972], [8.865, 5.617, 10.149], [4.536, 1.378, 8.796], [9.944, 0.983, 7.088], [3.575, 8.362, 7.42], [10.336, 5.046, 16.256], [6.461, 5.6, 6.143], [6.705, 1.429, 14.841], [6.073, 9.755, 6.813], [2.765, 4.339, 12.651], [9.519, 5.755, 8.708], [6.605, 8.215, 6.661], [3.15, 3.108, 7.179], [6.627, 10.364, 8.229], [1.504, 2.949, 9.108], [10.481, 7.232, 6.817], [4.566, 1.14, 23.918], [0.519, 9.979, 19.01], [1.064, 7.861, 25.308], [1.061, 9.115, 23.725], [6.137, 9.151, 17.095], [6.313, 5.277, 24.207], [4.046, 2.243, 20.922], [1.066, 6.39, 23.92], [6.312, 3.902, 25.678], [8.06, 9.117, 23.725], [9.813, 5.278, 24.208], [4.566, 2.61, 25.309], [5.476, 8.195, 19.534], [0.855, 3.446, 21.574], [6.362, 6.326, 19.784], [6.702, 2.75, 21.147], [8.063, 6.393, 23.918], [4.409, 2.711, 17.851], [4.228, 6.087, 17.385], [1.067, 3.864, 23.728], [7.986, 6.538, 20.851], [7.897, 9.476, 20.557], [0.397, 6.3, 19.911], [1.17, 10.169, 20.888], [4.42, 0.361, 21.143], [2.815, 1.462, 25.735], [2.813, 3.903, 25.686], [9.758, -0.052, 22.036], [8.082, 4.361, 21.466], [9.809, 1.463, 25.735], [2.816, 6.714, 25.736], [6.226, 5.184, 22.068], [3.033, 9.22, 17.477], [6.952, 9.806, 18.878], [1.16, 4.396, 19.841], [6.313, 9.154, 25.683], [8.064, 1.145, 23.909], [4.564, 6.392, 23.916], [2.819, 10.318, 22.154], [9.811, 0.027, 24.208], [4.592, 3.945, 21.67], [6.312, 6.711, 25.735], [9.814, 6.713, 25.734], [4.57, 9.116, 23.723], [4.561, 3.865, 23.727], [2.813, 0.028, 24.208], [7.897, 1.226, 19.249], [9.981, 5.188, 21.93], [1.063, 1.14, 23.925], [4.523, 7.977, 17.604], [4.565, 7.861, 25.307], [9.319, 2.727, 21.472], [2.814, 9.154, 25.677], [8.064, 2.611, 25.304], [8.067, 1.021, 21.344], [6.283, 0.271, 22.068], [8.064, 3.869, 23.722], [6.318, 1.46, 25.732], [8.063, 7.862, 25.309], [9.812, 3.905, 25.679], [6.316, 0.025, 24.207], [2.783, 4.674, 22.0], [1.908, 6.79, 18.784], [0.885, 3.282, 16.422], [6.196, 2.75, 18.991], [0.379, 5.557, 13.864], [1.064, 2.613, 25.312], [1.14, 1.659, 20.925], [2.814, 5.275, 24.212], [9.809, 9.154, 25.68], [8.614, 9.457, 17.697], [4.439, 0.622, 16.144], [3.328, 0.789, 17.92], [8.945, 8.191, 21.881], [7.334, 8.784, 12.074], [6.48, 6.16, 14.217], [7.847, 5.816, 15.899], [7.062, 8.319, 14.84], [7.592, 4.421, 19.425], [3.473, 5.876, 15.177], [10.328, 3.903, 12.756], [5.226, 2.633, 15.707], [1.686, 1.944, 17.715], [9.617, 6.308, 18.455], [7.984, 7.845, 16.526], [0.386, 8.047, 20.954], [9.704, 3.058, 17.589], [9.857, 7.621, 15.755], [8.52, 4.747, 17.47], [7.008, 6.749, 18.023], [5.436, 9.635, 14.987], [5.415, 0.667, 19.156], [5.073, 9.566, 13.056], [0.983, 8.428, 17.353], [6.902, 3.192, 17.195], [9.831, 0.856, 17.893], [9.252, 1.048, 15.426], [4.974, 4.684, 19.751], [4.521, 7.901, 15.489], [5.276, 4.493, 15.152], [5.379, 7.886, 10.91], [3.058, 4.691, 18.498], [0.791, 10.379, 16.206], [8.739, 2.984, 13.675], [3.023, 10.4, 19.737]]}, "notes_on_the_results": {"known_limit": "Where our DFT code holds a lanthanide's 4f shell in the core, it uses pslibrary's PAW files with an added f projector. That projector was set by agreement with VASP, so a repeat in VASP isn't wholly independent. "}, "run_times": ["melt and quench of 2 cells with the learned potential PET-MAD, 64 runs (177 atoms): 2,281 to 5,021 s each on 4 vCPUs (AMD EPYC, Intel Xeon).", "r²SCAN relaxation in our DFT code, 128 runs (177 atoms): 111 to 1,542 s each on 16 vCPUs (AMD EPYC, Intel Xeon).", "HSE06 single point in our DFT code, 4 runs (177 atoms): 526 to 774 s each on 16 vCPUs (AMD EPYC)."]}